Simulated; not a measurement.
{"formula": "CoCrSe4", "space_group": "P2/m", "property": "magnetic moments under pressure", "method": {"name": "r²SCAN+rVV10, from cells of slightly less and more volume with the shape and atoms relaxed, at 0 K", "program": "dft", "known_error": "In our tests of r²SCAN on three strongly magnetic metals, the net moment's fall with pressure was within 12% of the measured one in two of them, but three times too small in YFe₂, and in 29 crystals whose d ln m/d ln V was 1 or more, another meta-GGA found no magnetic order in half, and typically differed by a factor of two in the rest."}, "notes": ["Its molecules, chains or layers are only weakly bound to one another, so the modulus, and any slope per GPa, is rough.", "The remaining notes are on the crystal's structure and ground state.", "Without a U, r²SCAN+rVV10 can turn an insulating sulfide or selenide with moments into a metal, as r²SCAN did GaV₄S₈ in our tests, though most such metals had no gap in HSE06 either.", "r²SCAN+rVV10 can give a metal moments that are too large, or that the real one lacks, and can choose the wrong order."], "values": {"log_moment_slope_with_log_volume": 0.45, "hydrostatic_bulk_modulus_GPa": 50.4}, "structure": {"cell": {"a": 5.473, "b": 3.491, "c": 5.982, "beta": 89.73}, "sites": [["Co", "1a", 0, 0, 0], ["Cr", "1f", 0, 0.5, 0.5], ["Se", "2m", 0.2572, 0, 0.6739], ["Se", "2n", 0.2408, 0.5, 0.1506]], "relaxed_in": "r²SCAN+rVV10", "starting_structure": "a calculated one from the Alexandria database"}, "ground_state": {"method": "r²SCAN+rVV10", "program": "dft", "energy_above_hull_meV_per_atom": 82, "magnetic_order": "ferromagnetic"}, "notes_on_the_results": {"notes": ["With 2% less and more volume (steps of 0.02 in ln V), and the shape and atoms relaxed, in the same magnetic order, the pressure changes by +1.09 and −0.93 GPa, which is a bulk modulus of 50.4 GPa. Each 1% of volume changes a by 0.72%, b by 0.13% and c by 0.15%, and the angles too.", "The integral of the spin density's size, which is 0.63 μB per atom, changes by −0.91% when squeezed and by +0.89% when stretched, so d ln m/d ln V is 0.45. The net moment changes by −0.006 and +0.006 μB per formula unit."]}, "run_times": {"this_property": ["r²SCAN+rVV10 relaxation in a fixed cell, 9 runs (6 atoms, 770 k-points, spin-polarised): from 12 s (1 step) to 69 s (4 steps) on 16 vCPUs, summing to 4.2 min."]}}